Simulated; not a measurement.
{"formula": "HfO2", "space_group": "P2_1/c", "property": "point defect", "of": {"defect": "Mg on Hf's site"}, "method": {"name": "r²SCAN supercell at one k-point, searched from several starting structures in PBEsol, corrected for its size, and set against HSE06's band edges, with the energies of the states that are stable or nearly so from a larger supercell of 144 atoms", "program": "VASP 6.6.1, with our DFT code for the band edges and the permittivity, and pydefect 0.10.1 for the correction", "known_error": "This sort of defect wasn't checked systematically, but donors' levels deeper than 0.1 eV were 0.4 eV from measured ones on average, and anion vacancies' 0.6 eV, and localised holes were up to 0.8 eV too deep; formation energies were 0.5 eV off for Schottky and Frenkel pairs, nearly all in halides, and a like calculation of neutral oxygen vacancies was 0.8 eV off; those tests had no larger supercell."}, "notes": ["Charges from +2 to −2 were calculated, in a supercell of 72 atoms whose images lie 9.5 Å apart. There, at one mean-value k-point, away from Γ, VASP relaxed 49 defect structures with PBEsol, and then, with r²SCAN, the best at each charge that the defect held. A relaxation stops, often at its first step in the second functional, once it is predicted to gain under 4 meV more in the first or 8 meV in the second, and that gain is counted. One that runs out of steps may have up to 50 meV left. The size correction (after Kumagai and Oba) uses a static permittivity of 15 to 20 by axis.", "The remaining notes are on the crystal's structure and ground state.", "The gap in r²SCAN is typically 20 to 30% too narrow, by our tests."], "caution": "Some of these results are doubtful; see the notes after them.", "values": {"host_band_gap_eV": 5.69, "stable_charges": [0, -1, -2], "further_charges_may_be_stable": true, "transition_levels": [{"charges": "0/-1", "above_valence_band_eV": null, "below_conduction_band_eV": null}, {"charges": "-1/-2", "above_valence_band_eV": 1.31, "below_conduction_band_eV": 4.37, "kind": "hole localised at the defect"}], "formation_energy_with_fermi_level_at_valence_band_top_eV": {"0": 3.52, "-1": 4.42, "-2": 5.74}, "formation_energy_with_fermi_level_in_mid_gap_eV": 0.05, "growth_for_these_energies": {"favours_the_defect": "most", "chemical_potentials_from_elements_at_0_K_eV": {"Mg": -4.85, "Hf": -9.21}, "in_equilibrium_with": ["O₂ gas at 1000 K and 1 bar", "solid MgO from the Materials Project"]}, "unpaired_electrons": {"0": 0, "-1": 1, "-2": 0}, "capture_of_a_carrier": {"charge_before": -1, "captures": "electron", "zero_phonon_line_eV": 4.37, "relaxation_energy_eV": 1.27, "mean_phonon_energy_meV": 51, "huang_rhys_factor": 24.9, "classical_barrier_to_nonradiative_capture_eV": 1.89, "emission_peak_if_radiative_eV": 3.1, "emission_width_at_300_K_eV": 0.69}}, "structure": {"cell": {"a": 5.115, "b": 5.181, "c": 5.296, "beta": 99.48}, "sites": [["Hf", "4e", 0.2238, 0.0419, 0.2918], ["O", "4e", 0.0519, 0.7424, 0.5216], ["O", "4e", 0.4302, 0.1667, 0.6556]], "relaxed_in": "r²SCAN", "starting_structure": "a measured one from the Crystallography Open Database"}, "ground_state": {"method": "r²SCAN", "program": "our DFT code", "energy_above_hull_meV_per_atom": 0, "magnetic_order": "none"}, "notes_on_the_results": {"notes": ["Aligned by the mean electrostatic potential, HSE06's valence-band top lies 0.69 eV below r²SCAN's, and its conduction-band bottom 0.45 eV above r²SCAN's, whose gap is 4.55 eV with the supercell's settings. These values leave out spin–orbit coupling, which hardly changes the ground state's gap. Unless it is said below, a deep level stays put while those edges move, so its depth changes by that edge's shift.", "With r²SCAN, VASP also relaxed the states that are stable or nearly so in a larger supercell, of 144 atoms whose images lie 12.4 Å apart, and corrected them likewise. That changed their energies by +0.05 eV at 0, +0.03 eV at −1 with the hole trapped and +0.04 eV at −2. The results include those changes, while the structures, the relaxation that follows a capture and any other state's energy are the first cell's. Counting from the valence-band top, the first cell alone gave (0/−1) unsettled at 0.93 eV; (−1/−2) at 1.30 eV.", "The level (0/−1) isn't settled, since if the localised hole comes out too deep, it comes out too near the valence band. The crossing (0/−2) doesn't depend on that, and lies 1.11 eV above the valence-band top. At the level (−1/−2) the hole is localised on a single O (one with 2 Hf and 1 Mg neighbours). Its energy is taken from the orbital that it empties, in the distorted cell with that orbital filled, since r²SCAN would spread it out, and moves with the valence-band top from r²SCAN to HSE06.", "At a charge of −2, it has 7 O at 2.04 to 2.46 Å, where Hf had 7 O at 2.04 to 2.25 Å. At a charge of 0, it has 7 O at 2.05 to 2.39 Å, where Hf had 7 O at 2.04 to 2.25 Å, and lies 0.3 Å off the site, and one O atom has moved 0.8 Å off its site. At a charge of −1 the defect has the localised hole. 75% of its orbital is on one O. The O's 2 bonds to Hf, of 1.99 to 2.06 Å, lengthen by 0.16 Å, and its bond to Mg, of 2.07 Å, lengthens by 0.07 Å.", "At a charge of −1 the defect can capture an electron from the conduction-band bottom, which frees 4.37 eV. The atoms then move, by 2.8 amu^½ Å in mass-weighted distance, and give 1.27 eV to phonons, so the emission peaks at 3.10 eV. Of that relaxation, 0.38 eV is the correction for the cell's size, mostly for the ions' polarisation beyond it. The motion and its forces are only those within the cell. By the forces that set off that motion, the phonons' mean energy is 51 meV, and so the Huang–Rhys factor is 25. That makes the band 0.60 eV wide at half its height in the cold, and 0.69 eV at 300 K. The two states' parabolas cross 1.9 eV up, which is the classical barrier to capture without light. Any error in HSE06's gap passes into these energies. Stiff modes rule the phonons' mean energy, so the Huang–Rhys factor is a lower bound. In our tests in GaN, this method's emission peaks were 0.15 to 0.9 eV too low.", "These further numbers aren't settled. A state at a charge of +1 isn't counted, since this method can't put a further, loosely held hole on the same footing as the trapped first one. If it is counted, then by r²SCAN's own states, at +2, +1, 0, −1 and −2, without the trapped one, (+1/0) lies 0.19 eV above the valence-band top. A carrier in a wide orbital is counted from its band edge there, and moves with it from r²SCAN to HSE06. The energy of so spread a hole depends on the cell. At its one k-point, the perfect crystal's highest filled level lies 0.07 eV below the valence-band top.", "By this method a hole also traps itself in the perfect crystal, by 0.40 eV, so no more than the rest of its depth binds it to the defect.", "These numbers aren't settled, and are only for information. Counted from the valence-band top, the runs put the level (0/−1) at 0.91 eV.", "O₂ is taken as no richer than at 1000 K and 1 bar, and all else is at 0 K. With the Fermi level less than 2.82 eV below the conduction-band bottom its energy is below zero, so it would form until it had pushed the Fermi level back.", "The charge −1 is stable by only 0.21 eV, which is within this method's error, so it may not be stable at all. This Mg has no valence electron left to give once the defect's charge is −2, so at 0 the further holes are on the host's atoms, some of which may have formed a new bond. Only the nearest neighbours are listed, so longer bonds may be left out. HSE06 often makes so wide a gap too narrow, by a few tenths of an eV or, in the widest, by over 2 eV, so levels may lie further from one edge or both than is given, and one just inside the true gap may be missed. The edges' error also passes into the formation energies of charged states, and of those with a shallow or localised carrier."]}, "run_times": {"this_property": ["Our DFT code, r²SCAN single point (12 atoms, 72 k-points): 15 s on 4 vCPUs (Intel Xeon).", "Our DFT code, HSE06 single point with band energies (12 atoms, 40 k-points, bands at 5 k-points): 63 s on 16 vCPUs (Intel Xeon).", "Our DFT code, r²SCAN single point with band energies (12 atoms, 126 k-points, bands at 4 k-points): 15 s on 4 vCPUs (Intel Xeon).", "Our DFT code, r²SCAN DFPT Γ-point phonons, permittivity and Born charges with their ground state (12 atoms, 72 k-points, further k-points of its own for the field's response): 29 s on 16 vCPUs (Intel Xeon).", "pydefect, finite-size charge corrections, 43 runs: 2 to 3 s each on 4 vCPUs (AMD EPYC), summing to 1.8 min.", "Its runs, timed or not, include those on the perfect crystal, and any on an element, but not those behind its hull of competing phases."]}}